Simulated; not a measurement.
{"formula": "HgGa4Sb4Te", "space_group": "R3m", "property": "electronic permittivity and Born charges", "method": {"name": "HSE06 perturbation theory, with the ions held, on the structure from r²SCAN+rVV10", "program": "dft", "known_error": "In our tests of HSE06 on 19 crystals without moments, the electronic permittivity was typically 2% from the measured one, and at worst 35% too low."}, "notes": ["The structure's stability wasn't tested in HSE06.", "The remaining notes are on the crystal's structure and ground state.", "Without spin–orbit coupling, a narrow gap in r²SCAN+rVV10 of a compound of Sb, Te, Hg or Tl can be too wide as well as too narrow.", "With spin–orbit coupling a gap in r²SCAN+rVV10 is usually too narrow, so it needn't be nearer the real one than the gap without."], "caution": "Some of these results are doubtful; see the notes after them.", "structure": {"cell": {"a": 4.352, "c": 54.059}, "sites": [["Hg", "3a", 0, 0, 0], ["Ga", "3a", 0, 0, 0.196], ["Ga", "3a", 0, 0, 0.3993], ["Ga", "3a", 0, 0, 0.594], ["Ga", "3a", 0, 0, 0.7976], ["Sb", "3a", 0, 0, 0.0502], ["Sb", "3a", 0, 0, 0.245], ["Sb", "3a", 0, 0, 0.4483], ["Sb", "3a", 0, 0, 0.8466], ["Te", "3a", 0, 0, 0.6425]], "relaxed_in": "r²SCAN+rVV10", "starting_structure": "a calculated one, made by putting other elements into a structure from the Materials Project or the Crystallography Open Database and relaxing it with the learned potential PET-OMat"}, "values": {"electronic_permittivity": null, "refractive_index": null, "principal_refractive_indices": null, "birefringence": null, "reflectance_below_the_gap": null, "electronic_polarisability_Å3_per_formula_unit": null, "electronic_permittivity_tensor": null, "born_charges_e": null}, "ground_state": {"method": "r²SCAN+rVV10", "program": "dft", "energy_above_hull_meV_per_atom": 15, "magnetic_order": "none"}, "notes_on_the_results": {"notes": ["The numbers that follow are only as calculated, and are too unsure to count as results. The response to a field didn't converge with the k-points of our usual mesh, and no finer one was run.", "Electronic permittivity ε∞, with the ions held: 11.82 in the plane of a and b and 12.03 along c, with a mean of 11.89. Well below the gap and above the vibrations, the mean gives a refractive index of 3.448, and the birefringence is 0.030, with the higher index for a field along c.", "Born charges in e, as means over directions, with their range over an element's sites: Hg +2.59, Ga +1.84 to +2.21, Sb −1.94 to −1.70, Te −2.95.", "Where the gap without exact exchange is narrow or closed, as it is here, HSE06's electronic permittivity can be far off.", "Spin–orbit coupling closes the gap in r²SCAN+rVV10, so these values, which leave it out, may be far off."]}, "run_times": {"this_property": ["HSE06 single point (10 atoms, 25 k-points): 17 s on 16 vCPUs (AMD EPYC).", "HSE06 DFPT permittivity and Born charges with their ground state (10 atoms, 25 k-points): 8.7 min on 32 vCPUs (AMD EPYC).", "Together these used 4.7 vCPU-hours."]}}